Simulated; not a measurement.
{"formula": "Mo2C", "space_group": "Pbcn", "property": "lattice thermal conductivity", "of": {"temperature_K": 300}, "method": {"name": "the phonons' Boltzmann equation with three-phonon, four-phonon and isotope scattering but none by electrons, and wave-like tunnelling between branches, on forces from r²SCAN", "program": "The DFT code, phono3py 4.13 and FourPhonon 1.3, with our own scripts for the force constants", "known_error": "In our test on six metals, against the lattice's part in published calculations that have the electrons' scattering, three came within 15% and three were about 2 to 4 times too high, and four carbides and nitrides that we checked for their high values were 4 to 9 times too high."}, "notes": ["The conductivity is a mean over directions, for the perfect lattice as it is at 0 K, whether or not that survives to this temperature.", "The force constants were fitted to the forces in 118 randomly displaced supercells, without the long-range forces of Born charges, which need a gap.", "In r²SCAN the crystal has no gap, or one of under 0.1 eV. Heat that electrons carry, which is most of a good metal's, is left out, and so is their scattering of phonons. In our test, InAs, InSb and black phosphorus, whose calculated gaps are under 0.1 eV, came within 13% of their measured conductivities. Cu, TiC and θ-TaN came within 15% of the lattice's part in published calculations that have that scattering, but W was 4 times as high. Al was about 2 to 3.5 times as high as published even without it.", "The strongest bonds set the cubic forces' share, which says little of a loosely held atom.", "The carriers' medians are weighted by the heat that each mode carries, and that of the free path needn't be the product of the other two. These medians follow whichever modes still carry the heat, so more scattering can raise them.", "Branches are counted from the lowest at each wavevector.", "The phonons' mesh has 693 wavevectors, and a listed mode's share of the heat is that of all its equivalent wavevectors together. The modes nearest Γ also stand for the longer waves that the mesh misses, so their shares, and those of the lowest frequencies, depend on the mesh.", "Tunnelling between branches is in the conductivity, and is left out of the shares of the heat and of the medians. Tunnelling isn't calculated again for any figure in grains, with one isotope or without four-phonon scattering.", "The grains' walls are taken to scatter every phonon.", "The heat capacity and the diffusivity too are the vibrations' alone.", "The supercells' electrons are smeared by 0.2 eV, which weakens any anomaly that comes from the Fermi surface.", "Wavevectors q are in the reciprocal axes of the conventional cell."], "caution": "Some of these results are doubtful; see the notes after them.", "structure": {"cell": {"a": 4.722, "b": 6.056, "c": 5.209}, "sites": [["Mo", "8d", 0.2455, 0.1223, 0.0794], ["C", "4c", 0, 0.3776, 0.25]], "relaxed_in": "r²SCAN", "starting_structure": "a calculated one from the Materials Project"}, "values": {"conductivity_W_per_m_K": 21, "conductivity_by_axis_W_per_m_K": {"a": 20, "b": 21, "c": 23}, "isotopically_pure_conductivity_W_per_m_K": 31, "conductivity_in_100_nm_grains_W_per_m_K": 12, "lattice_thermal_diffusivity_mm2_per_s": 8.1, "isochoric_heat_capacity_MJ_per_m3_K": 2.62, "heat_carriers": {"median_free_path_nm": 72, "median_speed_km_per_s": 3.2, "median_lifetime_ps": 24, "percent_of_heat_capacity_that_carries_half_the_heat": 1.9}, "frequency_below_which_heat_is_carried_cm-1": {"50%": 104, "90%": 205}, "percent_of_heat_by_frequency_cm-1": {"0 to 50": 11, "50 to 75": 14, "75 to 100": 19, "100 to 125": 28, "125 to 150": 8, "150 to 175": 6, "175 to 200": 3, "200 to 225": 3, "225 to 250": 4, "over 250": 4}, "percent_of_heat_by_branch": {"1": 24, "2": 22, "3": 29, "4": 3, "5": 1, "6": 1, "7 to 36": 20}, "modes_that_carry_the_most_heat": [{"branch": 3, "at": "q = (1/11, 1/7, 1/9)", "equivalent_wavevectors": 8, "frequency_cm-1": 91, "speed_km_per_s": 6.5, "lifetime_ps": 34, "percent_of_heat": 3.0}, {"branch": 3, "at": "q = (1/11, 0, 0)", "equivalent_wavevectors": 2, "frequency_cm-1": 47, "speed_km_per_s": 7.1, "lifetime_ps": 74, "percent_of_heat": 2.2}, {"branch": 3, "at": "q = (1/11, 0, 1/9)", "equivalent_wavevectors": 4, "frequency_cm-1": 72, "speed_km_per_s": 6.9, "lifetime_ps": 39, "percent_of_heat": 2.1}, {"branch": 3, "at": "q = (0, 1/7, 1/9)", "equivalent_wavevectors": 4, "frequency_cm-1": 77, "speed_km_per_s": 6.9, "lifetime_ps": 34, "percent_of_heat": 2.0}, {"branch": 3, "at": "q = (1/11, 1/7, 0)", "equivalent_wavevectors": 4, "frequency_cm-1": 76, "speed_km_per_s": 6.9, "lifetime_ps": 28, "percent_of_heat": 1.6}, {"branch": 3, "at": "q = (0, 1/7, 0)", "equivalent_wavevectors": 2, "frequency_cm-1": 57, "speed_km_per_s": 7.1, "lifetime_ps": 41, "percent_of_heat": 1.6}, {"branch": 3, "at": "q = (0, 0, 1/9)", "equivalent_wavevectors": 2, "frequency_cm-1": 53, "speed_km_per_s": 7.2, "lifetime_ps": 42, "percent_of_heat": 1.5}, {"branch": 3, "at": "q = (2/11, 1/7, 1/9)", "equivalent_wavevectors": 8, "frequency_cm-1": 115, "speed_km_per_s": 4.9, "lifetime_ps": 35, "percent_of_heat": 1.5}], "heat_capacity_weighted_anharmonic_linewidth_percent_of_frequency": 0.14, "cubic_forces_at_classical_thermal_displacements_percent_of_harmonic": 14, "four_phonon_percent_of_heat_carrying_phonons_scattering": 3, "tunnelling_percent_of_conductivity": 1}, "measured": ["Measured on Mo2C (phase not stated): thermal conductivity 31.8 W/(m K) (298 K).", "Measured on Mo2C (hexagonal, P63/mmc): thermal conductivity 31.8 W/(m K).", "Measured on Mo2C (hexagonal, P63/mmc): thermal conductivity 22 W/(m K).", "Measured on Mo2C (phase not stated): thermal conductivity 21.5 W/(m K)."], "ground_state": {"method": "r²SCAN", "program": "dft", "energy_above_hull_meV_per_atom": 0, "magnetic_order": "none"}, "notes_on_the_results": {"notes": ["Its phonons live so long that scattering by electrons, which is left out, may well dominate. So the conductivity may be several times too high, and fall too fast with temperature.", "The conductivity would be 4% higher without four-phonon scattering, and 1% higher in the relaxation-time approximation.", "Our own correction for the longest sound waves, which phono3py's mesh samples poorly, gives 10% of the conductivity.", "A separate calculation of its harmonic spectrum, by frozen waves, found no imaginary mode at its own wavevectors."]}, "run_times": {"this_property": ["Drawing of randomly displaced supercells: 3 s on 4 vCPUs (Intel Xeon).", "r²SCAN single point, 122 runs: from 15 s (36 atoms, 48 k-points) to 4.1 min (60 atoms, 80 k-points) on 16 vCPUs, summing to 88 min.", "phono3py and FourPhonon, phonon Boltzmann transport with three-phonon scattering and randomly sampled four-phonon processes, after a fit of force constants to given forces (12 atoms, 693 three-phonon q-points): 2.6 min on 16 vCPUs (Intel Xeon).", "Together these used 24 vCPU-hours."]}}